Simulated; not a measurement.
{"formula": "BiClF2", "space_group": "Cmcm", "property": "spin–orbit splittings at the band edges", "method": {"name": "r²SCAN with spin–orbit coupling", "program": "dft", "known_error": "In our tests on 11 semiconductors with no atom heavier than tellurium, r²SCAN's split-off energies were typically 5% under the measured ones (in Carrier and Wei, arXiv:cond-mat/0403409), while its gaps are usually too narrow, and its spin splittings have had only one test against measurement (Sakano et al., arXiv:1205.3005)."}, "notes": ["The bands, and so the gap, were made self-consistent with spin–orbit coupling, with no atom moved.", "The crystal has an inversion, which with time reversal keeps every level twofold, so no band's spins are split.", "Coordinates of k are in the reciprocal axes of the conventional cell.", "The remaining notes are on the crystal's structure and ground state.", "Without spin–orbit coupling, the gap in r²SCAN+rVV10 of a compound of Pb, Bi or Po can be far wider than the real one, as it is in PbTe and Bi₂Te₃.", "With spin–orbit coupling a gap in r²SCAN+rVV10 is usually too narrow, so it needn't be nearer the real one than the gap without."], "caution": "The crystal's structure or ground state is in some doubt; see the notes after the results.", "structure": {"cell": {"a": 3.867, "b": 9.882, "c": 7.103}, "sites": [["Bi", "4c", 0, 0.2577, 0.25], ["Cl", "4c", 0, 0.5469, 0.25], ["F", "8f", 0, 0.1762, 0.5661]], "relaxed_in": "r²SCAN+rVV10", "starting_structure": "a calculated one, made by putting other elements into a structure from the Materials Project or the Crystallography Open Database and relaxing it with the learned potential PET-OMat"}, "values": {"r²SCAN_gap_without_the_coupling_eV": 3.96, "r²SCAN_gap_with_the_coupling_eV": 3.19, "valence_top_at": "near k = (0.25, 1, 0.25)", "conduction_bottom_at": "near k = (0, 1, 0.25)", "valence_spin_splitting_meV": 0, "valence_spin_splitting_coefficient_α_eV_Å": 0, "conduction_spin_splitting_meV": 0, "conduction_spin_splitting_coefficient_α_eV_Å": 0}, "ground_state": {"method": "r²SCAN+rVV10", "program": "dft", "energy_above_hull_meV_per_atom": 14, "magnetic_order": "none"}, "notes_on_the_results": {"notes": ["Without the coupling, neither edge is a threefold level that lies clear of the other bands, so no split-off energy is given.", "The remaining notes are on the crystal's structure and ground state.", "The crystal's strongest bonds, judged by their lengths, formed layers before its relaxation, and now form a three-dimensional network."]}, "run_times": {"this_property": ["r²SCAN single point, 2 runs (8 atoms): 5 s (72 k-points) and 10 s (288 k-points) on 4 vCPUs (Intel Xeon).", "r²SCAN single point with band energies, 2 runs (8 atoms, 72 k-points): 10 s (bands at 14 k-points) and 20 s (bands at 100 k-points) on 4 vCPUs (Intel Xeon).", "r²SCAN+SOC single point with band energies (8 atoms, 72 k-points, with a search for the band edges over many further k-points): 9 s on 16 vCPUs (Intel Xeon).", "Together these used 5.4 vCPU-minutes."]}}